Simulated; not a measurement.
{"material": "amorphous Sc₂O₃ on GaN", "family": "amorphous insulators on GaN and silicon carbide", "design": {"channel": "GaN", "host": "Sc", "guest": null, "share": 0.3, "nitrogen": 0}, "what": "one periodic stack of amorphous Sc₂O₃ and GaN(0001), with two interfaces", "formula": "Ga120Sc44H18N120O75", "method": "Quenched from the melt with the learned potential PET-MAD, and partly relaxed in r²SCAN with the channel's inner planes held. The barriers use this stack's line-up, HSE06 edges for the channel, and dielectric-dependent PBE0 edges for the vibrating glass. The channel is two mirrored halves, whose backs are capped with hydrogen and face each other across a gap.", "check_against_measurements": {"summary": "Barriers for holes were compared with 18 photoemission values from three groups, mostly of simple oxides on GaN. A change of insulator within one group's values was 0.63 eV off, against 1.03 eV for predicting no change, but among the metal oxides alone it was hardly better than predicting no change. Barriers for electrons failed the same check (1.6 eV off, no better than no change), and oxynitrides, the interface's own dipole and the other properties are unchecked.", "properties": {"barrier for holes": {"bar": "missed, with an error in a change of 0.63 eV, where 0.5 was allowed and predicting no change gives 1.03", "least_change_taken_as_resolved": "0.65 eV"}}, "failed": {"barrier for electrons": "an error in a change of 1.63 eV, against a bar of 0.50 and 1.60 for predicting no change"}}, "caveats": ["The hybrid's gaps of these glasses can miss those of real films by about 2 eV either way. Silica's is 9.9 eV against a measured 8.9 (Afanas'ev and Stesmans, 2000), and MgO's barriers on GaN are 2.3 eV for holes and 0.1 for electrons, against a measured 1.2 and 2.8 (Supardan and colleagues, 2019)."], "caution": "Some of these results are doubtful; see the notes after them.", "quench_ps": 13.8, "barriers_ev": {"electrons": 1.161, "holes": 1.461}, "r2scan_gap_at_one_k_point_ev": 2.431, "largest_force_left_ev_angstrom": 0.11, "structure_from_learned_potential": {"lattice_angstrom": [[9.567, 5.524, 0.0], [-9.567, 5.524, 0.0], [0.0, 0.0, 44.215]], "sites_fractional": [["Ga", 0.0024, 0.5029, 0.635], ["Ga", 0.1693, 0.8346, 0.6363], ["Ga", 0.0014, 0.0009, 0.6347], ["Ga", 0.1698, 0.3349, 0.6334], ["Ga", 0.3364, 0.6717, 0.6341], ["Ga", 0.3368, 0.168, 0.6355], ["Ga", 0.5068, 0.5017, 0.6322], ["Ga", 0.6708, 0.8378, 0.6356], ["Ga", 0.504, 0.0026, 0.636], ["Ga", 0.6668, 0.3306, 0.634], ["Ga", 0.8385, 0.6671, 0.6342], ["Ga", 0.8332, 0.1658, 0.6326], ["N", 0.1685, 0.6688, 0.6204], ["N", 0.3358, 0.9996, 0.621], ["N", 0.1694, 0.1676, 0.6205], ["N", 0.3376, 0.5037, 0.6202], ["N", 0.5043, 0.8369, 0.6205], ["N", 0.5007, 0.3324, 0.6193], ["N", 0.6731, 0.6717, 0.6202], ["N", 0.8368, 0.001, 0.6193], ["N", 0.6662, 0.1657, 0.6194], ["N", 0.8341, 0.4988, 0.6202], ["N", 0.0039, 0.834, 0.6203], ["N", 0.0025, 0.3361, 0.62], ["Ga", 0.1667, 0.6673, 0.5761], ["Ga", 0.3337, 0.9996, 0.5766], ["Ga", 0.1672, 0.1665, 0.5761], ["Ga", 0.3338, 0.5007, 0.5758], ["Ga", 0.5011, 0.8344, 0.5762], ["Ga", 0.4997, 0.3325, 0.5755], ["Ga", 0.6681, 0.6682, 0.5759], ["Ga", 0.8338, 0.9997, 0.5757], ["Ga", 0.6659, 0.1661, 0.5756], ["Ga", 0.8334, 0.4997, 0.5759], ["Ga", 0.001, 0.8334, 0.5762], ["Ga", 0.0003, 0.334, 0.5758], ["N", 0.0, 0.5, 0.5614], ["N", 0.1667, 0.8333, 0.5614], ["N", 0.0, 0.0, 0.5614], ["N", 0.1667, 0.3333, 0.5614], ["N", 0.3333, 0.6667, 0.5614], ["N", 0.3333, 0.1667, 0.5614], ["N", 0.5, 0.5, 0.5614], ["N", 0.6667, 0.8333, 0.5614], ["N", 0.5, 0.0, 0.5614], ["N", 0.6667, 0.3333, 0.5614], ["N", 0.8333, 0.6667, 0.5614], ["N", 0.8333, 0.1667, 0.5614], ["Ga", 0.0, 0.5, 0.5171], ["Ga", 0.1667, 0.8333, 0.5171], ["Ga", 0.0, 0.0, 0.5171], ["Ga", 0.1667, 0.3333, 0.5171], ["Ga", 0.3333, 0.6667, 0.5171], ["Ga", 0.3333, 0.1667, 0.5171], ["Ga", 0.5, 0.5, 0.5171], ["Ga", 0.6667, 0.8333, 0.5171], ["Ga", 0.5, 0.0, 0.5171], ["Ga", 0.6667, 0.3333, 0.5171], ["Ga", 0.8333, 0.6667, 0.5171], ["Ga", 0.8333, 0.1667, 0.5171], ["N", 0.1667, 0.6667, 0.5026], ["N", 0.3333, 1.0, 0.5026], ["N", 0.1667, 0.1667, 0.5026], ["N", 0.3333, 0.5, 0.5026], ["N", 0.5, 0.8333, 0.5026], ["N", 0.5, 0.3333, 0.5026], ["N", 0.6667, 0.6667, 0.5026], ["N", 0.8333, 1.0, 0.5026], ["N", 0.6667, 0.1667, 0.5026], ["N", 0.8333, 0.5, 0.5026], ["N", 0.0, 0.8333, 0.5026], ["N", 1.0, 0.3333, 0.5026], ["Ga", 0.1667, 0.6667, 0.4583], ["Ga", 0.3333, 1.0, 0.4583], ["Ga", 0.1667, 0.1667, 0.4583], ["Ga", 0.3333, 0.5, 0.4583], ["Ga", 0.5, 0.8333, 0.4583], ["Ga", 0.5, 0.3333, 0.4583], ["Ga", 0.6667, 0.6667, 0.4583], ["Ga", 0.8333, 1.0, 0.4583], ["Ga", 0.6667, 0.1667, 0.4583], ["Ga", 0.8333, 0.5, 0.4583], ["Ga", 0.0, 0.8333, 0.4583], ["Ga", 1.0, 0.3333, 0.4583], ["N", 0.0, 0.5, 0.4439], ["N", 0.1667, 0.8333, 0.4439], ["N", 0.0, 0.0, 0.4439], ["N", 0.1667, 0.3333, 0.4439], ["N", 0.3333, 0.6667, 0.4439], ["N", 0.3333, 0.1667, 0.4439], ["N", 0.5, 0.5, 0.4439], ["N", 0.6667, 0.8333, 0.4439], ["N", 0.5, 0.0, 0.4439], ["N", 0.6667, 0.3333, 0.4439], ["N", 0.8333, 0.6667, 0.4439], ["N", 0.8333, 0.1667, 0.4439], ["Ga", 0.0, 0.5, 0.3996], ["Ga", 0.1667, 0.8333, 0.3996], ["Ga", 0.0, 0.0, 0.3996], ["Ga", 0.1667, 0.3333, 0.3996], ["Ga", 0.3333, 0.6667, 0.3996], ["Ga", 0.3333, 0.1667, 0.3996], ["Ga", 0.5, 0.5, 0.3996], ["Ga", 0.6667, 0.8333, 0.3996], ["Ga", 0.5, 0.0, 0.3996], ["Ga", 0.6667, 0.3333, 0.3996], ["Ga", 0.8333, 0.6667, 0.3996], ["Ga", 0.8333, 0.1667, 0.3996], ["N", 0.1667, 0.6667, 0.3851], ["N", 0.3333, 1.0, 0.3851], ["N", 0.1667, 0.1667, 0.3851], ["N", 0.3333, 0.5, 0.3851], ["N", 0.5, 0.8333, 0.3851], ["N", 0.5, 0.3333, 0.3851], ["N", 0.6667, 0.6667, 0.3851], ["N", 0.8333, 1.0, 0.3851], ["N", 0.6667, 0.1667, 0.3851], ["N", 0.8333, 0.5, 0.3851], ["N", 0.0, 0.8333, 0.3851], ["N", 1.0, 0.3333, 0.3851], ["H", 0.3333, 1.0, 0.3621], ["H", 0.1667, 0.1667, 0.3621], ["H", 0.3333, 0.5, 0.3621], ["H", 0.5, 0.8333, 0.3621], ["H", 0.6667, 0.6667, 0.3621], ["H", 0.6667, 0.1667, 0.3621], ["H", 0.8333, 0.5, 0.3621], ["H", 0.0, 0.8333, 0.3621], ["H", 1.0, 0.3333, 0.3621], ["Ga", 0.0033, 0.5028, 0.9979], ["Ga", 0.169, 0.8337, 0.9991], ["Ga", 0.0016, 0.0013, 0.9991], ["Ga", 0.1699, 0.3354, 0.9991], ["Ga", 0.3364, 0.6678, 0.9992], ["Ga", 0.3358, 0.1686, 0.0001], ["Ga", 0.5049, 0.5017, 0.0001], ["Ga", 0.6675, 0.8336, 0.0009], ["Ga", 0.4981, 0.996, 0.0021], ["Ga", 0.6687, 0.3348, 0.0018], ["Ga", 0.8359, 0.6685, 0.9991], ["Ga", 0.8417, 0.1677, 0.0011], ["N", 0.1689, 0.6681, 0.0141], ["N", 0.333, 0.0007, 0.0147], ["N", 0.1669, 0.1678, 0.0141], ["N", 0.3367, 0.5009, 0.0138], ["N", 0.5005, 0.8314, 0.0154], ["N", 0.5015, 0.3331, 0.0152], ["N", 0.6701, 0.6665, 0.0148], ["N", 0.837, 0.0006, 0.015], ["N", 0.6703, 0.166, 0.0141], ["N", 0.8374, 0.5026, 0.0139], ["N", 0.0019, 0.8346, 0.0135], ["N", 0.0049, 0.338, 0.014], ["Ga", 0.167, 0.6669, 0.0581], ["Ga", 0.3326, 1.0, 0.0588], ["Ga", 0.1664, 0.1668, 0.0583], ["Ga", 0.3338, 0.5002, 0.0582], ["Ga", 0.4998, 0.8324, 0.0591], ["Ga", 0.4998, 0.3332, 0.059], ["Ga", 0.6673, 0.6663, 0.0586], ["Ga", 0.8341, 1.0, 0.0589], ["Ga", 0.6674, 0.1665, 0.0587], ["Ga", 0.8348, 0.5011, 0.0583], ["Ga", 0.0003, 0.8336, 0.0581], ["Ga", 0.0012, 0.3348, 0.0584], ["N", 0.0, 0.5, 0.0732], ["N", 0.1667, 0.8333, 0.0732], ["N", 0.0, 0.0, 0.0732], ["N", 0.1667, 0.3333, 0.0732], ["N", 0.3333, 0.6667, 0.0732], ["N", 0.3333, 0.1667, 0.0732], ["N", 0.5, 0.5, 0.0732], ["N", 0.6667, 0.8333, 0.0732], ["N", 0.5, 0.0, 0.0732], ["N", 0.6667, 0.3333, 0.0732], ["N", 0.8333, 0.6667, 0.0732], ["N", 0.8333, 0.1667, 0.0732], ["Ga", 0.0, 0.5, 0.1175], ["Ga", 0.1667, 0.8333, 0.1175], ["Ga", 0.0, 0.0, 0.1175], ["Ga", 0.1667, 0.3333, 0.1175], ["Ga", 0.3333, 0.6667, 0.1175], ["Ga", 0.3333, 0.1667, 0.1175], ["Ga", 0.5, 0.5, 0.1175], ["Ga", 0.6667, 0.8333, 0.1175], ["Ga", 0.5, 0.0, 0.1175], ["Ga", 0.6667, 0.3333, 0.1175], ["Ga", 0.8333, 0.6667, 0.1175], ["Ga", 0.8333, 0.1667, 0.1175], ["N", 0.1667, 0.6667, 0.132], ["N", 0.3333, 1.0, 0.132], ["N", 0.1667, 0.1667, 0.132], ["N", 0.3333, 0.5, 0.132], ["N", 0.5, 0.8333, 0.132], ["N", 0.5, 0.3333, 0.132], ["N", 0.6667, 0.6667, 0.132], ["N", 0.8333, 1.0, 0.132], ["N", 0.6667, 0.1667, 0.132], ["N", 0.8333, 0.5, 0.132], ["N", 0.0, 0.8333, 0.132], ["N", 1.0, 0.3333, 0.132], ["Ga", 0.1667, 0.6667, 0.1762], ["Ga", 0.3333, 1.0, 0.1762], ["Ga", 0.1667, 0.1667, 0.1762], ["Ga", 0.3333, 0.5, 0.1762], ["Ga", 0.5, 0.8333, 0.1762], ["Ga", 0.5, 0.3333, 0.1762], ["Ga", 0.6667, 0.6667, 0.1762], ["Ga", 0.8333, 1.0, 0.1762], ["Ga", 0.6667, 0.1667, 0.1762], ["Ga", 0.8333, 0.5, 0.1762], ["Ga", 0.0, 0.8333, 0.1762], ["Ga", 1.0, 0.3333, 0.1762], ["N", 0.0, 0.5, 0.1907], ["N", 0.1667, 0.8333, 0.1907], ["N", 0.0, 0.0, 0.1907], ["N", 0.1667, 0.3333, 0.1907], ["N", 0.3333, 0.6667, 0.1907], ["N", 0.3333, 0.1667, 0.1907], ["N", 0.5, 0.5, 0.1907], ["N", 0.6667, 0.8333, 0.1907], ["N", 0.5, 0.0, 0.1907], ["N", 0.6667, 0.3333, 0.1907], ["N", 0.8333, 0.6667, 0.1907], ["N", 0.8333, 0.1667, 0.1907], ["Ga", 0.0, 0.5, 0.235], ["Ga", 0.1667, 0.8333, 0.235], ["Ga", 0.0, 0.0, 0.235], ["Ga", 0.1667, 0.3333, 0.235], ["Ga", 0.3333, 0.6667, 0.235], ["Ga", 0.3333, 0.1667, 0.235], ["Ga", 0.5, 0.5, 0.235], ["Ga", 0.6667, 0.8333, 0.235], ["Ga", 0.5, 0.0, 0.235], ["Ga", 0.6667, 0.3333, 0.235], ["Ga", 0.8333, 0.6667, 0.235], ["Ga", 0.8333, 0.1667, 0.235], ["N", 0.1667, 0.6667, 0.2494], ["N", 0.3333, 1.0, 0.2494], ["N", 0.1667, 0.1667, 0.2494], ["N", 0.3333, 0.5, 0.2494], ["N", 0.5, 0.8333, 0.2494], ["N", 0.5, 0.3333, 0.2494], ["N", 0.6667, 0.6667, 0.2494], ["N", 0.8333, 1.0, 0.2494], ["N", 0.6667, 0.1667, 0.2494], ["N", 0.8333, 0.5, 0.2494], ["N", 0.0, 0.8333, 0.2494], ["N", 1.0, 0.3333, 0.2494], ["H", 0.3333, 1.0, 0.2725], ["H", 0.1667, 0.1667, 0.2725], ["H", 0.3333, 0.5, 0.2725], ["H", 0.5, 0.8333, 0.2725], ["H", 0.6667, 0.6667, 0.2725], ["H", 0.6667, 0.1667, 0.2725], ["H", 0.8333, 0.5, 0.2725], ["H", 0.0, 0.8333, 0.2725], ["H", 1.0, 0.3333, 0.2725], ["O", 0.9453, 0.4492, 0.843], ["Sc", 0.1487, 0.1273, 0.8175], ["O", 0.5257, 0.3427, 0.7307], ["Sc", 0.9093, 0.8647, 0.8695], ["O", 0.3312, 0.0064, 0.7279], ["O", 0.3613, 0.8807, 0.7884], ["O", 0.5036, 0.4046, 0.7895], ["O", 0.2158, 0.3569, 0.7844], ["O", 0.9823, 0.056, 0.7867], ["O", 0.3301, 0.4876, 0.9038], ["O", 0.885, 0.1887, 0.7287], ["O", 0.17, 0.8419, 0.9568], ["O", 0.6843, 0.6388, 0.7281], ["O", 0.6721, 0.1679, 0.9009], ["Sc", 0.2145, 0.9161, 0.8683], ["O", 0.1715, 0.3403, 0.9565], ["O", 0.9021, 0.2708, 0.7901], ["Sc", 0.3575, 0.515, 0.6917], ["O", 0.7854, 0.9071, 0.7347], ["Sc", 0.4563, 0.2166, 0.8166], ["O", 0.85, 0.9927, 0.903], ["O", 0.7198, 0.7118, 0.7837], ["O", 0.0273, 0.3348, 0.901], ["O", 0.0332, 0.8489, 0.9036], ["O", 0.6739, 0.3294, 0.9596], ["Sc", 0.693, 0.535, 0.8676], ["Sc", 0.6887, 0.5175, 0.7653], ["O", 0.1768, 0.7582, 0.8426], ["O", 0.0336, 0.8052, 0.788], ["Sc", 0.9068, 0.8649, 0.7662], ["O", 0.6944, 0.8616, 0.677], ["O", 0.0091, 0.8449, 0.7279], ["Sc", 0.5038, 0.1704, 0.7037], ["Sc", 0.6667, 0.4879, 0.6984], ["O", 0.1857, 0.6817, 0.9094], ["O", 0.3924, 0.0739, 0.8497], ["Sc", 0.4926, 0.6637, 0.8845], ["O", 0.3207, 0.1743, 0.9587], ["O", 0.5193, 0.3616, 0.9046], ["Sc", 0.3529, 0.2876, 0.7561], ["O", 0.598, 0.1877, 0.7933], ["O", 0.5154, 0.8663, 0.7328], ["O", 0.4987, 0.9954, 0.9603], ["O", 0.2901, 0.1218, 0.7863], ["Sc", 0.832, 0.8231, 0.6989], ["O", 0.511, 0.0052, 0.6788], ["Sc", 0.5027, 0.1871, 0.8852], ["Sc", 0.5857, 0.7358, 0.7494], ["Sc", 0.9983, 0.1664, 0.9301], ["O", 0.3916, 0.5568, 0.7348], ["O", 0.0038, 0.5052, 0.6773], ["Sc", 0.7085, 0.0248, 0.7065], ["O", 0.0193, 0.5209, 0.9561], ["O", 0.8439, 0.6583, 0.6771], ["O", 0.3193, 0.2866, 0.84], ["O", 0.3294, 0.6706, 0.9576], ["O", 0.828, 0.4985, 0.9023], ["O", 0.785, 0.9191, 0.845], ["Sc", 0.1677, 0.0235, 0.7024], ["O", 0.7682, 0.1639, 0.8485], ["Sc", 0.999, 0.3308, 0.6937], ["O", 0.0007, 0.002, 0.956], ["Sc", 0.1776, 0.5148, 0.932], ["Sc", 0.8074, 0.8302, 0.9347], ["O", 0.0895, 0.9789, 0.8484], ["Sc", 0.2386, 0.5795, 0.7572], ["Sc", 0.0454, 0.2248, 0.7558], ["O", 0.6308, 0.3366, 0.8493], ["O", 0.6716, 0.9486, 0.7915], ["O", 0.5162, 0.5062, 0.674], ["O", 0.5162, 0.4847, 0.9587], ["O", 0.3354, 0.1507, 0.6769], ["Sc", 0.3506, 0.8385, 0.7027], ["Sc", 0.6273, 0.7733, 0.8183], ["O", 0.678, 0.8318, 0.9606], ["Sc", 0.1965, 0.3267, 0.8728], ["Sc", 0.3517, 0.3449, 0.9336], ["Sc", 0.8658, 0.3474, 0.8827], ["O", 0.4403, 0.6615, 0.7921], ["O", 0.1709, 0.8266, 0.6789], ["Sc", 0.6719, 0.1569, 0.9459], ["O", 0.1735, 0.179, 0.7319], ["O", 0.1911, 0.7177, 0.7346], ["Sc", 0.3663, 0.8393, 0.9309], ["O", 0.8285, 0.492, 0.7293], ["O", 0.0471, 0.2221, 0.8386], ["Sc", 0.7617, 0.3145, 0.819], ["O", 0.5034, 0.8047, 0.8489], ["O", 0.6924, 0.679, 0.8997], ["O", 0.1756, 0.3547, 0.6756], ["O", 0.5252, 0.8443, 0.9053], ["Sc", 0.8466, 0.0879, 0.8161], ["O", 0.2585, 0.5063, 0.8431], ["O", 0.145, 0.5911, 0.7959], ["Sc", 0.8278, 0.3243, 0.7502], ["Sc", 0.9926, 0.6499, 0.8182], ["Sc", 0.0147, 0.6719, 0.9286], ["Sc", 0.3253, 0.7347, 0.8221], ["Sc", 0.6762, 0.4846, 0.9353], ["O", 0.8322, 0.1701, 0.6737], ["Sc", 0.5498, 0.0075, 0.7697], ["O", 0.0754, 0.4218, 0.737], ["O", 0.1795, 0.1872, 0.9074], ["O", 0.0015, 0.983, 0.6762], ["Sc", 0.3918, 0.4714, 0.8156], ["Sc", 0.2136, 0.8866, 0.7643], ["O", 0.5561, 0.5886, 0.846], ["Sc", 0.1817, 0.0114, 0.9335], ["O", 0.6451, 0.1538, 0.7336], ["O", 0.8501, 0.1707, 0.9586], ["O", 0.8631, 0.6826, 0.8475], ["O", 0.8394, 0.6679, 0.9557], ["Sc", 0.6817, 0.9862, 0.8776], ["O", 0.3466, 0.6799, 0.6765], ["O", 0.3388, 0.0062, 0.907], ["Sc", 0.0804, 0.4081, 0.818], ["O", 0.6447, 0.3208, 0.6753], ["O", 0.82, 0.4815, 0.7907], ["Sc", 0.0095, 0.6564, 0.7059]]}, "structure_after_r2scan": {"lattice_angstrom": [[9.567, 5.524, 0.0], [-9.567, 5.524, 0.0], [0.0, 0.0, 44.215]], "sites_fractional": [["Ga", 0.0002, 0.5023, 0.6351], ["Ga", 0.167, 0.8341, 0.6363], ["Ga", 0.9989, 0.9997, 0.6347], ["Ga", 0.1673, 0.3341, 0.6336], ["Ga", 0.3343, 0.6716, 0.634], ["Ga", 0.3345, 0.167, 0.6357], ["Ga", 0.5043, 0.5011, 0.6323], ["Ga", 0.6688, 0.8376, 0.6356], ["Ga", 0.5018, 0.002, 0.6361], ["Ga", 0.6644, 0.3299, 0.6343], ["Ga", 0.8359, 0.6665, 0.6342], ["Ga", 0.8309, 0.165, 0.6327], ["N", 0.1663, 0.6683, 0.6204], ["N", 0.3339, 0.9991, 0.621], ["N", 0.1674, 0.1671, 0.6207], ["N", 0.3353, 0.5032, 0.6203], ["N", 0.5024, 0.8366, 0.6205], ["N", 0.4987, 0.3318, 0.6194], ["N", 0.6709, 0.6711, 0.6202], ["N", 0.8349, 0.0006, 0.6193], ["N", 0.6642, 0.1654, 0.6195], ["N", 0.832, 0.4982, 0.6203], ["N", 0.0018, 0.8332, 0.6203], ["N", 0.0006, 0.3355, 0.6201], ["Ga", 0.1664, 0.6673, 0.5762], ["Ga", 0.3335, 0.9996, 0.5767], ["Ga", 0.167, 0.1664, 0.5763], ["Ga", 0.3335, 0.5006, 0.5758], ["Ga", 0.5009, 0.8345, 0.5763], ["Ga", 0.4995, 0.3324, 0.5757], ["Ga", 0.6679, 0.6682, 0.576], ["Ga", 0.8336, 0.9997, 0.5757], ["Ga", 0.6656, 0.1661, 0.5757], ["Ga", 0.8331, 0.4996, 0.5761], ["Ga", 0.0007, 0.8333, 0.5762], ["Ga", 0.0001, 0.334, 0.5759], ["N", 0.0, 0.5, 0.5614], ["N", 0.1667, 0.8333, 0.5614], ["N", 0.0, 0.0, 0.5614], ["N", 0.1667, 0.3333, 0.5614], ["N", 0.3333, 0.6667, 0.5614], ["N", 0.3333, 0.1667, 0.5614], ["N", 0.5, 0.5, 0.5614], ["N", 0.6667, 0.8333, 0.5614], ["N", 0.5, 0.0, 0.5614], ["N", 0.6667, 0.3333, 0.5614], ["N", 0.8333, 0.6667, 0.5614], ["N", 0.8333, 0.1667, 0.5614], ["Ga", 0.0, 0.5, 0.5171], ["Ga", 0.1667, 0.8333, 0.5171], ["Ga", 0.0, 0.0, 0.5171], ["Ga", 0.1667, 0.3333, 0.5171], ["Ga", 0.3333, 0.6667, 0.5171], ["Ga", 0.3333, 0.1667, 0.5171], ["Ga", 0.5, 0.5, 0.5171], ["Ga", 0.6667, 0.8333, 0.5171], ["Ga", 0.5, 0.0, 0.5171], ["Ga", 0.6667, 0.3333, 0.5171], ["Ga", 0.8333, 0.6667, 0.5171], ["Ga", 0.8333, 0.1667, 0.5171], ["N", 0.1667, 0.6667, 0.5026], ["N", 0.3333, 1.0, 0.5026], ["N", 0.1667, 0.1667, 0.5026], ["N", 0.3333, 0.5, 0.5026], ["N", 0.5, 0.8333, 0.5026], ["N", 0.5, 0.3333, 0.5026], ["N", 0.6667, 0.6667, 0.5026], ["N", 0.8333, 1.0, 0.5026], ["N", 0.6667, 0.1667, 0.5026], ["N", 0.8333, 0.5, 0.5026], ["N", 0.0, 0.8333, 0.5026], ["N", 1.0, 0.3333, 0.5026], ["Ga", 0.1667, 0.6667, 0.4583], ["Ga", 0.3333, 1.0, 0.4583], ["Ga", 0.1667, 0.1667, 0.4583], ["Ga", 0.3333, 0.5, 0.4583], ["Ga", 0.5, 0.8333, 0.4583], ["Ga", 0.5, 0.3333, 0.4583], ["Ga", 0.6667, 0.6667, 0.4583], ["Ga", 0.8333, 1.0, 0.4583], ["Ga", 0.6667, 0.1667, 0.4583], ["Ga", 0.8333, 0.5, 0.4583], ["Ga", 0.0, 0.8333, 0.4583], ["Ga", 1.0, 0.3333, 0.4583], ["N", 0.0, 0.5, 0.4439], ["N", 0.1667, 0.8333, 0.4439], ["N", 0.0, 0.0, 0.4439], ["N", 0.1667, 0.3333, 0.4439], ["N", 0.3333, 0.6667, 0.4439], ["N", 0.3333, 0.1667, 0.4439], ["N", 0.5, 0.5, 0.4439], ["N", 0.6667, 0.8333, 0.4439], ["N", 0.5, 0.0, 0.4439], ["N", 0.6667, 0.3333, 0.4439], ["N", 0.8333, 0.6667, 0.4439], ["N", 0.8333, 0.1667, 0.4439], ["Ga", 0.0, 0.5, 0.3996], ["Ga", 0.1667, 0.8333, 0.3996], ["Ga", 0.0, 0.0, 0.3996], ["Ga", 0.1667, 0.3333, 0.3996], ["Ga", 0.3333, 0.6667, 0.3996], ["Ga", 0.3333, 0.1667, 0.3996], ["Ga", 0.5, 0.5, 0.3996], ["Ga", 0.6667, 0.8333, 0.3996], ["Ga", 0.5, 0.0, 0.3996], ["Ga", 0.6667, 0.3333, 0.3996], ["Ga", 0.8333, 0.6667, 0.3996], ["Ga", 0.8333, 0.1667, 0.3996], ["N", 0.1667, 0.6667, 0.3851], ["N", 0.3333, 1.0, 0.3851], ["N", 0.1667, 0.1667, 0.3851], ["N", 0.3333, 0.5, 0.3851], ["N", 0.5, 0.8333, 0.3851], ["N", 0.5, 0.3333, 0.3851], ["N", 0.6667, 0.6667, 0.3851], ["N", 0.8333, 1.0, 0.3851], ["N", 0.6667, 0.1667, 0.3851], ["N", 0.8333, 0.5, 0.3851], ["N", 0.0, 0.8333, 0.3851], ["N", 1.0, 0.3333, 0.3851], ["H", 0.3333, 1.0, 0.3621], ["H", 0.1667, 0.1667, 0.3621], ["H", 0.3333, 0.5, 0.3621], ["H", 0.5, 0.8333, 0.3621], ["H", 0.6667, 0.6667, 0.3621], ["H", 0.6667, 0.1667, 0.3621], ["H", 0.8333, 0.5, 0.3621], ["H", 0.0, 0.8333, 0.3621], ["H", 1.0, 0.3333, 0.3621], ["Ga", 0.0005, 0.5013, 0.9981], ["Ga", 0.1652, 0.8318, 0.9992], ["Ga", 0.9982, 0.9994, 0.9993], ["Ga", 0.1665, 0.3337, 0.9991], ["Ga", 0.3328, 0.6658, 0.9991], ["Ga", 0.3323, 0.1669, 0.0], ["Ga", 0.5014, 0.4997, 1.0], ["Ga", 0.6649, 0.832, 0.001], ["Ga", 0.4943, 0.9938, 0.0022], ["Ga", 0.6656, 0.333, 0.0019], ["Ga", 0.8324, 0.6663, 0.9992], ["Ga", 0.8388, 0.1661, 0.0013], ["N", 0.1661, 0.6668, 0.0142], ["N", 0.3298, 0.9992, 0.0146], ["N", 0.1639, 0.1663, 0.0141], ["N", 0.3338, 0.4993, 0.0137], ["N", 0.4975, 0.8297, 0.0153], ["N", 0.4986, 0.3313, 0.0151], ["N", 0.6671, 0.6646, 0.0148], ["N", 0.8343, 0.9991, 0.0152], ["N", 0.6672, 0.164, 0.014], ["N", 0.8344, 0.5009, 0.014], ["N", 0.9986, 0.8328, 0.0136], ["N", 0.0019, 0.3364, 0.0141], ["Ga", 0.1667, 0.6668, 0.0582], ["Ga", 0.3322, 0.9998, 0.0587], ["Ga", 0.166, 0.1667, 0.0583], ["Ga", 0.3334, 0.5001, 0.0581], ["Ga", 0.4994, 0.8321, 0.059], ["Ga", 0.4993, 0.3331, 0.0589], ["Ga", 0.6669, 0.6661, 0.0586], ["Ga", 0.8339, 0.9998, 0.0589], ["Ga", 0.667, 0.1662, 0.0587], ["Ga", 0.8345, 0.501, 0.0584], ["Ga", 0.9998, 0.8333, 0.0581], ["Ga", 0.001, 0.3346, 0.0584], ["N", 0.0, 0.5, 0.0732], ["N", 0.1667, 0.8333, 0.0732], ["N", 0.0, 0.0, 0.0732], ["N", 0.1667, 0.3333, 0.0732], ["N", 0.3333, 0.6667, 0.0732], ["N", 0.3333, 0.1667, 0.0732], ["N", 0.5, 0.5, 0.0732], ["N", 0.6667, 0.8333, 0.0732], ["N", 0.5, 0.0, 0.0732], ["N", 0.6667, 0.3333, 0.0732], ["N", 0.8333, 0.6667, 0.0732], ["N", 0.8333, 0.1667, 0.0732], ["Ga", 0.0, 0.5, 0.1175], ["Ga", 0.1667, 0.8333, 0.1175], ["Ga", 0.0, 0.0, 0.1175], ["Ga", 0.1667, 0.3333, 0.1175], ["Ga", 0.3333, 0.6667, 0.1175], ["Ga", 0.3333, 0.1667, 0.1175], ["Ga", 0.5, 0.5, 0.1175], ["Ga", 0.6667, 0.8333, 0.1175], ["Ga", 0.5, 0.0, 0.1175], ["Ga", 0.6667, 0.3333, 0.1175], ["Ga", 0.8333, 0.6667, 0.1175], ["Ga", 0.8333, 0.1667, 0.1175], ["N", 0.1667, 0.6667, 0.132], ["N", 0.3333, 1.0, 0.132], ["N", 0.1667, 0.1667, 0.132], ["N", 0.3333, 0.5, 0.132], ["N", 0.5, 0.8333, 0.132], ["N", 0.5, 0.3333, 0.132], ["N", 0.6667, 0.6667, 0.132], ["N", 0.8333, 1.0, 0.132], ["N", 0.6667, 0.1667, 0.132], ["N", 0.8333, 0.5, 0.132], ["N", 0.0, 0.8333, 0.132], ["N", 1.0, 0.3333, 0.132], ["Ga", 0.1667, 0.6667, 0.1762], ["Ga", 0.3333, 1.0, 0.1762], ["Ga", 0.1667, 0.1667, 0.1762], ["Ga", 0.3333, 0.5, 0.1762], ["Ga", 0.5, 0.8333, 0.1762], ["Ga", 0.5, 0.3333, 0.1762], ["Ga", 0.6667, 0.6667, 0.1762], ["Ga", 0.8333, 1.0, 0.1762], ["Ga", 0.6667, 0.1667, 0.1762], ["Ga", 0.8333, 0.5, 0.1762], ["Ga", 0.0, 0.8333, 0.1762], ["Ga", 1.0, 0.3333, 0.1762], ["N", 0.0, 0.5, 0.1907], ["N", 0.1667, 0.8333, 0.1907], ["N", 0.0, 0.0, 0.1907], ["N", 0.1667, 0.3333, 0.1907], ["N", 0.3333, 0.6667, 0.1907], ["N", 0.3333, 0.1667, 0.1907], ["N", 0.5, 0.5, 0.1907], ["N", 0.6667, 0.8333, 0.1907], ["N", 0.5, 0.0, 0.1907], ["N", 0.6667, 0.3333, 0.1907], ["N", 0.8333, 0.6667, 0.1907], ["N", 0.8333, 0.1667, 0.1907], ["Ga", 0.0, 0.5, 0.235], ["Ga", 0.1667, 0.8333, 0.235], ["Ga", 0.0, 0.0, 0.235], ["Ga", 0.1667, 0.3333, 0.235], ["Ga", 0.3333, 0.6667, 0.235], ["Ga", 0.3333, 0.1667, 0.235], ["Ga", 0.5, 0.5, 0.235], ["Ga", 0.6667, 0.8333, 0.235], ["Ga", 0.5, 0.0, 0.235], ["Ga", 0.6667, 0.3333, 0.235], ["Ga", 0.8333, 0.6667, 0.235], ["Ga", 0.8333, 0.1667, 0.235], ["N", 0.1667, 0.6667, 0.2494], ["N", 0.3333, 1.0, 0.2494], ["N", 0.1667, 0.1667, 0.2494], ["N", 0.3333, 0.5, 0.2494], ["N", 0.5, 0.8333, 0.2494], ["N", 0.5, 0.3333, 0.2494], ["N", 0.6667, 0.6667, 0.2494], ["N", 0.8333, 1.0, 0.2494], ["N", 0.6667, 0.1667, 0.2494], ["N", 0.8333, 0.5, 0.2494], ["N", 0.0, 0.8333, 0.2494], ["N", 1.0, 0.3333, 0.2494], ["H", 0.3333, 1.0, 0.2725], ["H", 0.1667, 0.1667, 0.2725], ["H", 0.3333, 0.5, 0.2725], ["H", 0.5, 0.8333, 0.2725], ["H", 0.6667, 0.6667, 0.2725], ["H", 0.6667, 0.1667, 0.2725], ["H", 0.8333, 0.5, 0.2725], ["H", 0.0, 0.8333, 0.2725], ["H", 1.0, 0.3333, 0.2725], ["O", 0.929, 0.4367, 0.8425], ["Sc", 0.1313, 0.1147, 0.8178], ["O", 0.5167, 0.3394, 0.7312], ["Sc", 0.8932, 0.8506, 0.8693], ["O", 0.325, 0.0064, 0.7287], ["O", 0.3456, 0.8631, 0.7874], ["O", 0.4859, 0.3884, 0.7898], ["O", 0.2002, 0.3365, 0.785], ["O", 0.9661, 0.0419, 0.787], ["O", 0.3182, 0.4803, 0.9036], ["O", 0.8778, 0.1832, 0.7283], ["O", 0.1615, 0.8367, 0.957], ["O", 0.6741, 0.6349, 0.7284], ["O", 0.6609, 0.1602, 0.9013], ["Sc", 0.1982, 0.9027, 0.8689], ["O", 0.1644, 0.3367, 0.9565], ["O", 0.8856, 0.2565, 0.7903], ["Sc", 0.3523, 0.5156, 0.6917], ["O", 0.7758, 0.902, 0.7351], ["Sc", 0.4388, 0.2029, 0.818], ["O", 0.84, 0.9864, 0.9033], ["O", 0.7036, 0.6993, 0.7842], ["O", 0.0152, 0.327, 0.9011], ["O", 0.0197, 0.8408, 0.9042], ["O", 0.6678, 0.3251, 0.9598], ["Sc", 0.6749, 0.522, 0.8676], ["Sc", 0.6701, 0.5047, 0.7653], ["O", 0.1602, 0.7465, 0.8425], ["O", 0.018, 0.7901, 0.7876], ["Sc", 0.8919, 0.8506, 0.7664], ["O", 0.6886, 0.8603, 0.6769], ["O", 0.0001, 0.8397, 0.7278], ["Sc", 0.4991, 0.1681, 0.7041], ["Sc", 0.66, 0.4862, 0.6985], ["O", 0.1759, 0.6769, 0.9094], ["O", 0.3759, 0.0608, 0.8508], ["Sc", 0.4814, 0.6559, 0.8848], ["O", 0.3126, 0.1692, 0.9587], ["O", 0.5102, 0.3551, 0.9047], ["Sc", 0.3385, 0.2655, 0.7567], ["O", 0.5756, 0.1686, 0.7952], ["O", 0.5081, 0.8654, 0.7324], ["O", 0.4917, 0.9916, 0.9604], ["O", 0.2722, 0.1016, 0.7873], ["Sc", 0.8246, 0.8208, 0.6991], ["O", 0.5051, 0.0038, 0.679], ["Sc", 0.489, 0.176, 0.8859], ["Sc", 0.5749, 0.7328, 0.7499], ["Sc", 0.9886, 0.16, 0.93], ["O", 0.3803, 0.563, 0.7344], ["O", 0.9993, 0.5037, 0.6773], ["Sc", 0.7022, 0.0231, 0.7068], ["O", 0.0118, 0.5162, 0.9564], ["O", 0.8363, 0.6563, 0.677], ["O", 0.303, 0.2738, 0.8405], ["O", 0.3201, 0.6658, 0.9577], ["O", 0.8179, 0.4906, 0.9026], ["O", 0.7683, 0.9065, 0.8455], ["Sc", 0.1603, 0.0167, 0.702], ["O", 0.7534, 0.1521, 0.8487], ["Sc", 0.9924, 0.3283, 0.694], ["O", 0.9927, 0.9968, 0.9562], ["Sc", 0.1687, 0.5096, 0.9317], ["Sc", 0.8002, 0.8244, 0.9345], ["O", 0.0736, 0.9646, 0.8483], ["Sc", 0.2254, 0.5796, 0.757], ["Sc", 0.0318, 0.2109, 0.7561], ["O", 0.6152, 0.3235, 0.8498], ["O", 0.6547, 0.933, 0.7913], ["O", 0.5105, 0.5058, 0.6741], ["O", 0.5079, 0.4793, 0.9587], ["O", 0.3293, 0.1481, 0.6771], ["Sc", 0.3441, 0.8358, 0.7028], ["Sc", 0.61, 0.7593, 0.8187], ["O", 0.6726, 0.8291, 0.9607], ["Sc", 0.1825, 0.3174, 0.8725], ["Sc", 0.3427, 0.3398, 0.9334], ["Sc", 0.853, 0.3391, 0.8826], ["O", 0.4238, 0.6482, 0.7927], ["O", 0.1656, 0.8274, 0.6789], ["Sc", 0.6657, 0.1523, 0.9462], ["O", 0.1614, 0.1678, 0.7323], ["O", 0.1814, 0.715, 0.734], ["Sc", 0.357, 0.8349, 0.9311], ["O", 0.8212, 0.4911, 0.7287], ["O", 0.0301, 0.2089, 0.839], ["Sc", 0.7439, 0.2991, 0.8188], ["O", 0.486, 0.7902, 0.8491], ["O", 0.6833, 0.6727, 0.8995], ["O", 0.1705, 0.3549, 0.6758], ["O", 0.5139, 0.8374, 0.9055], ["Sc", 0.8298, 0.0737, 0.8161], ["O", 0.2414, 0.4925, 0.8427], ["O", 0.1279, 0.5778, 0.7961], ["Sc", 0.8265, 0.3267, 0.7502], ["Sc", 0.9774, 0.6368, 0.8183], ["Sc", 0.0043, 0.6648, 0.9287], ["Sc", 0.3091, 0.7209, 0.8223], ["Sc", 0.6679, 0.4781, 0.9353], ["O", 0.8272, 0.1695, 0.6737], ["Sc", 0.5368, 0.9993, 0.7698], ["O", 0.0589, 0.4167, 0.7383], ["O", 0.17, 0.1802, 0.9077], ["O", 0.9946, 0.9791, 0.6761], ["Sc", 0.375, 0.4576, 0.8152], ["Sc", 0.2021, 0.8835, 0.765], ["O", 0.539, 0.5753, 0.8465], ["Sc", 0.1719, 0.0059, 0.9336], ["O", 0.6396, 0.1532, 0.7344], ["O", 0.8437, 0.1663, 0.9589], ["O", 0.8463, 0.6684, 0.8473], ["O", 0.8313, 0.6623, 0.9559], ["Sc", 0.6719, 0.9785, 0.8783], ["O", 0.3406, 0.6795, 0.6762], ["O", 0.3265, 0.997, 0.9076], ["Sc", 0.0636, 0.3941, 0.8177], ["O", 0.6388, 0.3189, 0.6755], ["O", 0.8015, 0.4623, 0.7893], ["Sc", 0.0006, 0.6532, 0.706]]}, "definitions": "The barrier for holes is the channel's valence edge less the insulator's, and that for electrons is the insulator's conduction edge less the channel's. By our own rule, the glass's valence edge passes over one filled level for every 20 anions, which in oxides usually puts it 0.2 to 0.7 eV under the highest, and with nitrogen can put it further. Its conduction edge passes over up to as many empty levels that are spread over fewer than ten atoms.", "notes_on_the_results": {"known_limit": "Against 12 measured cases on GaN and SiC, ten of this method's conduction edges were within about 0.8 eV, as often high as low. MgO's was about 3 eV too low, and that of an oxide of Al and Ti 1.5 eV too high. So a change in the barrier for electrons between insulators was no better than predicting none. "}, "run_times": ["r²SCAN and HSE06 on the channel's crystal (4 atoms): 11 s on 16 vCPUs (Intel Xeon).", "melt, quench and vibrations of the glass with PET-MAD, 6 runs (105 atoms): 959 to 2,937 s each on 4 vCPUs (AMD EPYC, Intel Xeon).", "r²SCAN relaxation of the glass in the DFT code, 6 runs (105 atoms): 75 to 466 s each on 16 vCPUs (AMD EPYC, Intel Xeon).", "levels of the glass in the DFT code, once with HSE06 and twice with dielectric-dependent PBE0, 6 runs (105 atoms): 253 to 497 s each on 16 vCPUs (AMD EPYC).", "melt and quench of the insulator on the channel with PET-MAD, 10 runs (287 atoms): 556 to 1,922 s each on 16 vCPUs (AMD EPYC, Intel Xeon).", "r²SCAN relaxation of the stack in the DFT code, 10 runs (377 atoms): 369 to 1,506 s each on 16 vCPUs (AMD EPYC, Intel Xeon)."]}